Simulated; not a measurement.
{"formula": "AgHg5O6", "space_group": "P-1", "property": "effective masses", "method": {"name": "r²SCAN+rVV10 without spin–orbit coupling or phonons, as the bare bands' conductivity masses, averaged over each edge's carriers at 300 K", "program": "The DFT code and BoltzTraP2 26.3.1", "known_error": "We have no test on magnets, whose masses depend strongly on the functional."}, "notes": ["By the lengths of its bonds it only just counts as layered, so the mass within its layers needn't be that of separate sheets.", "A carrier's mass is the harmonic mean over directions.", "The distance to the next band is the least at one k-point, among the states within 0.1 eV of the edge.", "The moments are held in their order, which a real crystal may have lost at 300 K. Another order, even of nearly the same energy, can halve or double a heavy mass.", "The remaining notes are on the crystal's structure and ground state.", "Without a U, the gap in r²SCAN+rVV10 of a compound with moments on an open d shell can be several times too narrow.", "r²SCAN+rVV10 can choose the wrong magnetic order, or give one to a crystal that really has none."], "caution": "Some of these results are doubtful; see the notes after them.", "values": {"electron_mass_mₑ": 1.5, "electron_masses_by_direction_mₑ": {"at 4° from [110]": 0.89, "at 14° from [1−10]": 1.8, "at 14° from the normal to the ab plane": 3.7}, "electron_mass_within_layers_mₑ": 1.3, "electron_density_of_states_mass_mₑ": 2.2, "effective_density_of_conduction_states_at_300_K_per_cm3": 8.3e+19, "distance_to_the_next_conduction_band_of_its_spin_eV": 0.53, "hole_mass_mₑ": 2.8, "hole_masses_by_direction_mₑ": {"along [110]": 1.1, "at 12° from [1−10]": 7.8, "at 12° from the normal to the ab plane": 45}, "hole_mass_within_layers_mₑ": 2.2, "hole_density_of_states_mass_mₑ": 7.0, "effective_density_of_valence_states_at_300_K_per_cm3": 4.7e+20, "distance_to_the_next_valence_band_of_its_spin_eV": 0.3}, "structure": {"cell": {"a": 5.914, "b": 5.986, "c": 6.136, "alpha": 93.5, "beta": 118.62, "gamma": 100.91}, "sites": [["Ag", "1a", 0, 0, 0], ["Hg", "1h", 0.5, 0.5, 0.5], ["Hg", "2i", 0.1717, 0.5166, 0.8533], ["Hg", "2i", 0.3367, 0.0068, 0.6748], ["O", "2i", 0.0295, 0.789, 0.6977], ["O", "2i", 0.314, 0.2567, 0.0233], ["O", "2i", 0.3526, 0.7595, 0.3208]], "relaxed_in": "r²SCAN+rVV10", "starting_structure": "a calculated one from the Alexandria database"}, "ground_state": {"method": "r²SCAN+rVV10", "program": "dft", "energy_above_hull_meV_per_atom": 40, "magnetic_order": "antiferromagnetic"}, "notes_on_the_results": {"notes": ["The gap of these bands, 0.38 eV, is well under HSE06's, 1.38, so their edges may be other states than the real ones, or have other shapes.", "The magnetic cell is twice as large as the crystal's primitive cell. That folds the bands, so the next band can be the same one, brought from another wavevector.", "The remaining notes are on the crystal's structure and ground state.", "The crystal's relaxation began in space group C2/m with 12 atoms in the primitive cell, and didn't keep that symmetry."]}, "run_times": {"this_property": ["r²SCAN+rVV10 single point with band energies, 6 runs (24 atoms, 120 k-points, spin-polarised): from 36 s (bands at 1 k-point) to 3.7 min (bands at 320 k-points) on 16 vCPUs (Intel Xeon), summing to 15 min.", "BoltzTraP2, band interpolation and Boltzmann transport (24 atoms, 8 bands, 596 irreducible k-points): 5 s on 4 vCPUs (AMD EPYC).", "Together these used 4.1 vCPU-hours."]}}